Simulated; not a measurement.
{"formula": "KCd(OCN)3", "space_group": "Pnma", "property": "band gap under pressure", "method": {"name": "r²SCAN, from cells of slightly less and more volume with the shape and atoms relaxed, at 0 K", "program": "dft", "known_error": "In our tests of r²SCAN on nine mostly stiff crystals without moments, the gap's dE/d ln V was on average 1.0 eV from the measured one and its dE/dP 7 meV per GPa, though a soft crystal's error per GPa can be many times that."}, "notes": ["The remaining notes are on the crystal's structure and ground state.", "The gap in r²SCAN is typically 20 to 30% too narrow, by our tests."], "values": {"gap_slope_with_pressure_meV_per_GPa": 76.7, "gap_slope_with_log_volume_eV": -2.12, "least_direct_gap_slope_with_log_volume_eV": -1.8, "hydrostatic_bulk_modulus_GPa": 27.6}, "structure": {"cell": {"a": 10.065, "b": 3.68, "c": 18.256}, "sites": [["K", "4c", 0.0732, 0.25, 0.163], ["Cd", "4c", 0.1371, 0.25, 0.5442], ["C", "4c", 0.0794, 0.25, 0.3739], ["C", "4c", 0.1351, 0.25, 0.9717], ["C", "4c", 0.1491, 0.25, 0.7156], ["O", "4c", 0.0377, 0.25, 0.9346], ["O", "4c", 0.0884, 0.25, 0.7719], ["O", "4c", 0.1341, 0.25, 0.3166], ["N", "4c", 0.022, 0.25, 0.432], ["N", "4c", 0.2122, 0.25, 0.6602], ["N", "4c", 0.2323, 0.25, 0.0095]], "relaxed_in": "r²SCAN", "starting_structure": "a calculated one from the Materials Project"}, "ground_state": {"method": "r²SCAN", "program": "dft", "energy_above_hull_meV_per_atom": 63, "band_gap_eV": 4.75, "magnetic_order": "none"}, "notes_on_the_results": {"notes": ["With 2% less and more volume (steps of 0.02 in ln V), and the shape and atoms relaxed, the pressure changes by +0.59 and −0.52 GPa, which is a bulk modulus of 27.6 GPa. Each 1% of volume changes a by 0.28%, b by 0.38% and c by 0.33%.", "The r²SCAN gap changes by +43 meV when squeezed and by −42 meV when stretched, so dE/d ln V is −2.12 eV and dE/dP is 76.7 meV per GPa.", "The least direct gap changes by +37 meV when squeezed and by −35 meV when stretched, so its dE/d ln V is −1.80 eV and its dE/dP is 65.3 meV per GPa."]}, "run_times": {"this_property": ["r²SCAN relaxation in a fixed cell, 6 runs (44 atoms, 72 k-points): from 30 s (3 steps) to 2.0 min (6 steps) on 16 vCPUs, summing to 6.9 min.", "r²SCAN single point with band energies, 3 runs (44 atoms, 16 k-points, bands at 52 k-points): 36 to 55 s each on 16 vCPUs (Intel Xeon), summing to 2.3 min.", "Together these used 2.5 vCPU-hours."]}}